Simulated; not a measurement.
{"formula": "MgPtAuZn", "space_group": "F-43m", "property": "plasma frequency and Fermi velocity", "method": {"name": "r²SCAN", "program": "The DFT code and BoltzTraP2 26.3.1", "known_error": "In our tests on 28 metals, its plasma frequencies missed the measured ones by 13% in the median and were mostly too high, most of all in the magnets Fe and FeSn, at 1.7 and 2.6 times the measured."}, "notes": ["BoltzTraP2 interpolated the bands from 120 irreducible k-points. The sums over the Fermi surface are at 300 K, without spin–orbit coupling. The plasma frequency is Drude's, unscreened. All electrons are taken to have one mean free path λ, which isn't calculated. Correlations that make electrons heavier are left out."], "values": {"plasma_frequency_eV": 8.41, "rms_fermi_velocity_1e5_m_per_s": 12.1, "resistivity_times_mean_free_path_1e-16_ohm_m2": 8.48}, "structure": {"cell": {"a": 6.289}, "sites": [["Mg", "4a", 0, 0, 0], ["Pt", "4c", 0.25, 0.25, 0.25], ["Au", "4d", 0.75, 0.75, 0.75], ["Zn", "4b", 0.5, 0.5, 0.5]], "relaxed_in": "r²SCAN", "starting_structure": "a calculated one from the Alexandria database"}, "ground_state": {"method": "r²SCAN", "program": "dft", "energy_above_hull_meV_per_atom": 56, "magnetic_order": "none"}, "notes_on_the_results": {"notes": ["On their own k-mesh, these sums have 0.29 states per eV and atom at the Fermi level."]}, "run_times": {"this_property": ["r²SCAN single point with band energies, 3 runs (4 atoms, 9×9×9 k-mesh): from 10 s (bands at 56 k-points) to 43 s (bands at 320 k-points) on 4 vCPUs (Intel Xeon), summing to 65 s.", "BoltzTraP2, band interpolation and Boltzmann transport, 2 runs (4 atoms, 3 bands): 8 s (56 irreducible k-points) and 9 s (120 irreducible k-points) on 4 vCPUs (Intel Xeon).", "Together these used 5.5 vCPU-minutes."]}}